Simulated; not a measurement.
{"formula": "Zr2ON2", "space_group": "P1", "property": "electric field gradients and quadrupole couplings", "method": {"name": "r²SCAN", "program": "dft", "known_error": "In our tests on 74 crystals, 83 quadrupole couplings of various elements lay typically 10% from the measured ones, and within 25% four times in five, though small ones can be far off."}, "notes": ["The gradients are for atoms at rest. Vzz is the tensor's principal value of largest size. A coupling is the size of eQVzz/h, for the isotope's tabulated quadrupole moment Q (Stone, IAEA, INDC(NDS)-0833, 2021). A site's number counts its element's sites in the structure's order.", "The remaining notes are on the crystal's structure and ground state.", "The gap in r²SCAN is typically 20 to 30% too narrow, by our tests."], "caution": "Some of these results are doubtful; see the notes after them.", "values": {"sites": {"Zr1": {"Vzz_1e21_V_per_m2": 14.9, "asymmetry": 0.35, "isotope": "91Zr", "quadrupole_coupling_size_MHz": 63.5, "highest_NQR_line_MHz": 18.6}, "Zr2": {"Vzz_1e21_V_per_m2": 12.4, "asymmetry": 0.25, "isotope": "91Zr", "quadrupole_coupling_size_MHz": 52.9, "highest_NQR_line_MHz": 15.7}, "Zr3": {"Vzz_1e21_V_per_m2": -12.2, "asymmetry": 0.71, "isotope": "91Zr", "quadrupole_coupling_size_MHz": 52.1, "highest_NQR_line_MHz": 14.4}, "Zr4": {"Vzz_1e21_V_per_m2": -4.9, "asymmetry": 0.18, "isotope": "91Zr", "quadrupole_coupling_size_MHz": 20.9, "highest_NQR_line_MHz": 6.22}, "Zr5": {"Vzz_1e21_V_per_m2": -9.99, "asymmetry": 0.47, "isotope": "91Zr", "quadrupole_coupling_size_MHz": 42.5, "highest_NQR_line_MHz": 12.3}, "Zr6": {"Vzz_1e21_V_per_m2": -6.96, "asymmetry": 0.67, "isotope": "91Zr", "quadrupole_coupling_size_MHz": 29.6, "highest_NQR_line_MHz": 8.27}, "Zr7": {"Vzz_1e21_V_per_m2": -4.74, "asymmetry": 0.12, "isotope": "91Zr", "quadrupole_coupling_size_MHz": 20.2, "highest_NQR_line_MHz": 6.04}, "Zr8": {"Vzz_1e21_V_per_m2": 12.4, "asymmetry": 0.72, "isotope": "91Zr", "quadrupole_coupling_size_MHz": 52.9, "highest_NQR_line_MHz": 14.7}, "Zr9": {"Vzz_1e21_V_per_m2": 13.3, "asymmetry": 0.01, "isotope": "91Zr", "quadrupole_coupling_size_MHz": 56.8, "highest_NQR_line_MHz": 17.0}, "Zr10": {"Vzz_1e21_V_per_m2": 12.5, "asymmetry": 0.28, "isotope": "91Zr", "quadrupole_coupling_size_MHz": 53.0, "highest_NQR_line_MHz": 15.7}, "Zr11": {"Vzz_1e21_V_per_m2": 9.64, "asymmetry": 0.79, "isotope": "91Zr", "quadrupole_coupling_size_MHz": 41.0, "highest_NQR_line_MHz": 11.2}, "Zr12": {"Vzz_1e21_V_per_m2": 8.88, "asymmetry": 0.79, "isotope": "91Zr", "quadrupole_coupling_size_MHz": 37.8, "highest_NQR_line_MHz": 10.3}, "Zr13": {"Vzz_1e21_V_per_m2": -10.1, "asymmetry": 0.42, "isotope": "91Zr", "quadrupole_coupling_size_MHz": 42.9, "highest_NQR_line_MHz": 12.5}, "Zr14": {"Vzz_1e21_V_per_m2": -9.91, "asymmetry": 0.76, "isotope": "91Zr", "quadrupole_coupling_size_MHz": 42.2, "highest_NQR_line_MHz": 11.6}, "Zr15": {"Vzz_1e21_V_per_m2": -7.07, "asymmetry": 0.73, "isotope": "91Zr", "quadrupole_coupling_size_MHz": 30.1, "highest_NQR_line_MHz": 8.32}, "Zr16": {"Vzz_1e21_V_per_m2": -7.17, "asymmetry": 0.56, "isotope": "91Zr", "quadrupole_coupling_size_MHz": 30.5, "highest_NQR_line_MHz": 8.68}, "O1": {"Vzz_1e21_V_per_m2": 1.88, "asymmetry": 0.69, "isotope": "17O", "quadrupole_coupling_size_MHz": 1.16, "highest_NQR_line_MHz": 0.323}, "O2": {"Vzz_1e21_V_per_m2": -1.87, "asymmetry": 0.89, "isotope": "17O", "quadrupole_coupling_size_MHz": 1.16, "highest_NQR_line_MHz": 0.311}, "O3": {"Vzz_1e21_V_per_m2": 1.55, "asymmetry": 0.55, "isotope": "17O", "quadrupole_coupling_size_MHz": 0.961, "highest_NQR_line_MHz": 0.274}, "O4": {"Vzz_1e21_V_per_m2": 1.89, "asymmetry": 0.76, "isotope": "17O", "quadrupole_coupling_size_MHz": 1.17, "highest_NQR_line_MHz": 0.322}, "O5": {"Vzz_1e21_V_per_m2": 1.34, "asymmetry": 0.93, "isotope": "17O", "quadrupole_coupling_size_MHz": 0.832, "highest_NQR_line_MHz": 0.223}, "O6": {"Vzz_1e21_V_per_m2": 2.01, "asymmetry": 0.59, "isotope": "17O", "quadrupole_coupling_size_MHz": 1.25, "highest_NQR_line_MHz": 0.353}, "O7": {"Vzz_1e21_V_per_m2": 2.28, "asymmetry": 0.47, "isotope": "17O", "quadrupole_coupling_size_MHz": 1.41, "highest_NQR_line_MHz": 0.407}, "O8": {"Vzz_1e21_V_per_m2": 1.75, "asymmetry": 0.86, "isotope": "17O", "quadrupole_coupling_size_MHz": 1.08, "highest_NQR_line_MHz": 0.293}, "N1": {"Vzz_1e21_V_per_m2": 1.34, "asymmetry": 0.15, "Vzz_axis": "at 65° to its shortest bond (to Zr)", "isotope": "14N", "quadrupole_coupling_size_MHz": 0.662, "highest_NQR_line_MHz": 0.521}, "N2": {"Vzz_1e21_V_per_m2": 1.36, "asymmetry": 0.46, "Vzz_axis": "at 79° to its shortest bond (to Zr)", "isotope": "14N", "quadrupole_coupling_size_MHz": 0.674, "highest_NQR_line_MHz": 0.583}, "N3": {"Vzz_1e21_V_per_m2": 1.58, "asymmetry": 0.43, "Vzz_axis": "at 66° to its shortest bond (to Zr)", "isotope": "14N", "quadrupole_coupling_size_MHz": 0.779, "highest_NQR_line_MHz": 0.669}, "N4": {"Vzz_1e21_V_per_m2": 1.3, "asymmetry": 0.64, "Vzz_axis": "at 75° to its shortest bond (to Zr)", "isotope": "14N", "quadrupole_coupling_size_MHz": 0.641, "highest_NQR_line_MHz": 0.584}, "N5": {"Vzz_1e21_V_per_m2": 1.13, "asymmetry": 0.78, "Vzz_axis": "at 63° to its shortest bond (to Zr)", "isotope": "14N", "quadrupole_coupling_size_MHz": 0.558, "highest_NQR_line_MHz": 0.528}, "N6": {"Vzz_1e21_V_per_m2": 1.55, "asymmetry": 0.33, "Vzz_axis": "at 68° to its shortest bond (to Zr)", "isotope": "14N", "quadrupole_coupling_size_MHz": 0.767, "highest_NQR_line_MHz": 0.638}, "N7": {"Vzz_1e21_V_per_m2": 1.47, "asymmetry": 0.31, "Vzz_axis": "at 36° to its shortest bond (to Zr)", "isotope": "14N", "quadrupole_coupling_size_MHz": 0.726, "highest_NQR_line_MHz": 0.601}, "N8": {"Vzz_1e21_V_per_m2": -1.0, "asymmetry": 0.68, "Vzz_axis": "at 33° to its shortest bond (to Zr)", "isotope": "14N", "quadrupole_coupling_size_MHz": 0.492, "highest_NQR_line_MHz": 0.453}, "N9": {"Vzz_1e21_V_per_m2": 1.19, "asymmetry": 0.49, "Vzz_axis": "at 62° to its shortest bond (to Zr)", "isotope": "14N", "quadrupole_coupling_size_MHz": 0.588, "highest_NQR_line_MHz": 0.514}, "N10": {"Vzz_1e21_V_per_m2": 1.29, "asymmetry": 0.58, "Vzz_axis": "at 83° to its shortest bond (to Zr)", "isotope": "14N", "quadrupole_coupling_size_MHz": 0.639, "highest_NQR_line_MHz": 0.572}, "N11": {"Vzz_1e21_V_per_m2": 1.28, "asymmetry": 0.93, "Vzz_axis": "at 32° to its shortest bond (to Zr)", "isotope": "14N", "quadrupole_coupling_size_MHz": 0.633, "highest_NQR_line_MHz": 0.623}, "N12": {"Vzz_1e21_V_per_m2": 1.49, "asymmetry": 0.81, "Vzz_axis": "at 34° to its shortest bond (to Zr)", "isotope": "14N", "quadrupole_coupling_size_MHz": 0.736, "highest_NQR_line_MHz": 0.702}, "N13": {"Vzz_1e21_V_per_m2": -1.24, "asymmetry": 0.84, "Vzz_axis": "at 23° to its shortest bond (to Zr)", "isotope": "14N", "quadrupole_coupling_size_MHz": 0.614, "highest_NQR_line_MHz": 0.589}, "N14": {"Vzz_1e21_V_per_m2": -1.23, "asymmetry": 0.23, "Vzz_axis": "at 54° to its shortest bond (to Zr)", "isotope": "14N", "quadrupole_coupling_size_MHz": 0.609, "highest_NQR_line_MHz": 0.492}, "N15": {"Vzz_1e21_V_per_m2": -1.15, "asymmetry": 0.9, "Vzz_axis": "at 46° to its shortest bond (to Zr)", "isotope": "14N", "quadrupole_coupling_size_MHz": 0.567, "highest_NQR_line_MHz": 0.553}, "N16": {"Vzz_1e21_V_per_m2": -1.29, "asymmetry": 0.97, "Vzz_axis": "at 36° to its shortest bond (to Zr)", "isotope": "14N", "quadrupole_coupling_size_MHz": 0.639, "highest_NQR_line_MHz": 0.634}}}, "structure": {"cell": {"a": 8.776, "b": 8.777, "c": 8.784, "alpha": 109.26, "beta": 109.42, "gamma": 109.55}, "sites": [["Zr", "1a", 0, 0, 0], ["Zr", "1a", 0.0013, 0.5014, 0.5112], ["Zr", "1a", 0.0399, 0.7513, 0.2844], ["Zr", "1a", 0.2193, 0.4704, 0.2501], ["Zr", "1a", 0.2425, 0.2879, 0.5348], ["Zr", "1a", 0.2484, 0.787, 0.036], ["Zr", "1a", 0.2773, 0.0266, 0.7485], ["Zr", "1a", 0.4685, 0.2497, 0.2164], ["Zr", "1a", 0.4869, 0.5004, 0], ["Zr", "1a", 0.5026, 0.9899, 0.4947], ["Zr", "1a", 0.5292, 0.755, 0.7889], ["Zr", "1a", 0.7117, 0.9684, 0.2524], ["Zr", "1a", 0.7499, 0.712, 0.4634], ["Zr", "1a", 0.7517, 0.2057, 0.9668], ["Zr", "1a", 0.791, 0.5335, 0.7518], ["Zr", "1a", 0.9713, 0.2475, 0.7163], ["O", "1a", 0.2383, 0.2205, 0.2726], ["O", "1a", 0.2599, 0.0358, 0.4814], ["O", "1a", 0.5386, 0.4895, 0.7652], ["O", "1a", 0.5554, 0.2806, 0.0208], ["O", "1a", 0.7222, 0.2733, 0.7377], ["O", "1a", 0.7619, 0.7712, 0.7298], ["O", "1a", 0.7681, 0.7325, 0.2262], ["O", "1a", 0.9474, 0.4671, 0.2242], ["N", "1a", 0.0101, 0.2414, 0.9705], ["N", "1a", 0.0321, 0.7737, 0.5392], ["N", "1a", 0.0427, 0.5305, 0.7724], ["N", "1a", 0.2295, 0.9943, 0.9582], ["N", "1a", 0.2331, 0.2614, 0.7717], ["N", "1a", 0.2697, 0.7295, 0.2672], ["N", "1a", 0.2738, 0.5408, 0.53], ["N", "1a", 0.4539, 0.7227, 0.9865], ["N", "1a", 0.4633, 0.5065, 0.2343], ["N", "1a", 0.4884, 0.9608, 0.7317], ["N", "1a", 0.514, 0.0463, 0.2763], ["N", "1a", 0.7278, 0.4576, 0.4721], ["N", "1a", 0.7375, 0.9634, 0.5154], ["N", "1a", 0.7731, 0.0113, 0.0446], ["N", "1a", 0.9683, 0.2265, 0.4531], ["N", "1a", 0.9829, 0.7618, 0.0349]], "relaxed_in": "r²SCAN", "starting_structure": "a calculated one from the Materials Project"}, "ground_state": {"method": "r²SCAN", "program": "dft", "energy_above_hull_meV_per_atom": 7, "magnetic_order": "none"}, "notes_on_the_results": {"notes": ["By Löwdin's projections, N12's p orbital along the axis of Vzz holds 1.41 electrons, and the two across it 1.44 each on average; N3's p orbital along the axis of Vzz holds 1.40 electrons, and the two across it 1.44 each on average; N6's p orbital along the axis of Vzz holds 1.41 electrons, and the two across it 1.44 each on average. These counts move charge from anions to cations, so they compare only between sites with like neighbours, and to about 0.03 electron. In our tests an imbalance of under 0.2 electron followed the gradient poorly.", "Where the asymmetry is near 1, Vzz's sign and axis say little.", "The remaining notes are on the crystal's structure and ground state.", "The crystal lies 7 meV per atom above another structure of this formula, one from the Materials Project in space group P1 too but with its atoms arranged differently."]}, "run_times": {"this_property": ["r²SCAN single point with electric field gradients (40 atoms, 96 k-points): 65 s on 16 vCPUs (Intel Xeon).", "r²SCAN single point (40 atoms, 96 k-points): 1.9 min on 16 vCPUs (Intel Xeon).", "Together these used 49 vCPU-minutes."]}}